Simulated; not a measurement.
{"formula": "Bi2Sn4Se7", "space_group": "C2/m", "property": "lattice thermal conductivity", "of": {"temperature_K": 300}, "method": {"name": "the phonons' Boltzmann equation with three-phonon, four-phonon and isotope scattering but none by electrons, and wave-like tunnelling between branches, on forces from r²SCAN+rVV10", "program": "The DFT code, phono3py 4.13 and FourPhonon 1.3, with our own scripts for the force constants", "known_error": "In our tests near 300 K, some in PBEsol, crystals that were too anharmonic for this method or had imaginary modes came out at 0.3 to 4 times the measured value."}, "notes": ["The crystal is taken as perfectly ordered, and any mixing of its elements on one kind of site, as in a solid solution, would usually lower the conductivity, and greatly if their masses differ widely.", "An element's sites are numbered in the order in which the structure lists them.", "The supercells' electrons are smeared by 0.2 eV, which weakens any anomaly that comes from the Fermi surface.", "Wavevectors q are in the reciprocal axes of the conventional cell.", "The vibrations are calculated without spin–orbit coupling, which can shift them with such heavy atoms."], "caution": "Some of these results are doubtful; see the notes after them.", "values": {"conductivity_W_per_m_K": null}, "structure": {"cell": {"a": 13.391, "b": 5.937, "c": 9.414, "beta": 98.72}, "sites": [["Bi", "4i", 0.2109, 0, 0.1452], ["Sn", "4i", 0.0744, 0, 0.7337], ["Sn", "4i", 0.3586, 0, 0.5577], ["Se", "2a", 0, 0, 0], ["Se", "4i", 0.1475, 0, 0.4314], ["Se", "4i", 0.2819, 0, 0.8661], ["Se", "4i", 0.4202, 0, 0.2858]], "relaxed_in": "r²SCAN+rVV10", "starting_structure": "a calculated one from the Materials Project"}, "ground_state": {"method": "r²SCAN+rVV10", "program": "dft", "energy_above_hull_meV_per_atom": 58, "magnetic_order": "none"}, "notes_on_the_results": {"notes": ["The conductivity isn't settled, since at 300 K the calculated widths of its phonons are on average 10.5% of their frequencies, and we trust this perturbation theory only up to 8%. The fitted force constants give no imaginary phonon.", "The solution itself came to 0.90 W/(m K), as a mean over directions. That and the figures below may be far off, and count as no values. In our tests, crystals that were too anharmonic mostly came out at 0.4 to 0.9 times their measured conductivities, but CuI at 4 times. The force constants were fitted to the forces in 108 randomly displaced supercells, without the long-range forces of Born charges, which need a gap.", "By direction, the solution came to 0.71 W/(m K) along a, 1.23 along b and 0.74 along c, and its principal values are 0.65, 0.83 and 1.23. The lowest lies 35° from a.", "In r²SCAN+rVV10 the crystal has no gap, or one of under 0.1 eV. Heat that electrons carry, which is most of a good metal's, is left out, and so is their scattering of phonons. In our test, InAs, InSb and black phosphorus, whose calculated gaps are under 0.1 eV, came within 13% of their measured conductivities. Cu, TiC and θ-TaN came within 15% of the lattice's part in published calculations that have that scattering, but W was 4 times as high. Al was about 2 to 3.5 times as high as published even without it. TiN, HfN, TaC and NbC, which were checked for their high values, were 4 to 9 times as high as published lattice parts.", "The heat capacity is 1.43 MJ/(m³ K). In displacements as large as classical thermal motion's, the cubic forces are 26% of the harmonic ones. The strongest bonds set that figure, which says little of a loosely held atom. Over all the modes, most of which carry little heat, the phonons' widths are on average 10.5% of their frequencies. Four-phonon collisions make 21% of the scattering of those that carry the heat.", "Half of the heat is carried by phonons below 40 cm⁻¹, and nine tenths below 111, in a spectrum that reaches 167. Half is carried by free paths of over 1.9 nm, in modes that hold 4.4% of the heat capacity. Half is carried by phonons that are faster than 1.5 km/s, and half by those that live longer than 1.6 ps. These medians follow whichever modes still carry the heat, so more scattering can raise them.", "By frequency, in steps of 20 cm⁻¹ from zero, the shares of the heat are 27, 23, 12, 8, 13, 10 and 4%, with 2% above 140. By branch, counted from the lowest at each wavevector, the first 6 carry 22, 18, 8, 2, 3 and 2%, and the other 33 together 45%.", "These are the 8 modes with the largest shares of the heat on this mesh of 630 wavevectors, each with its number of equivalent wavevectors, its frequency, speed and lifetime, and their joint share: branch 2 at q = (1/5, 0, 0), ×2, 9 cm⁻¹, 2.5 km/s, 54 ps, 3.6%; branch 1 at q = (0, 0, 1/7), ×2, 7 cm⁻¹, 1.3 km/s, 94 ps, 1.8%; branch 1 at q = (1/5, 1/9, 0), ×4, 12 cm⁻¹, 1.8 km/s, 21 ps, 1.6%; branch 1 at q = (0, 1/9, 1/7), ×4, 13 cm⁻¹, 2.3 km/s, 11 ps, 1.4%; branch 2 at q = (0, 0, 1/7), ×2, 11 cm⁻¹, 2.9 km/s, 15 ps, 1.4%; branch 1 at q = (0, 1/9, 0), ×2, 7 cm⁻¹, 1.3 km/s, 53 ps, 1.3%; branch 2 at q = (1/5, 0, −1/7), ×2, 11 cm⁻¹, 2.6 km/s, 18 ps, 1.3%; branch 1 at q = (1/5, 1/9, 1/7), ×4, 16 cm⁻¹, 2.2 km/s, 11 ps, 1.0%. The modes nearest Γ also stand for the longer waves that the mesh misses, so their shares, and those of the lowest frequencies, depend on the mesh. The four-phonon rates are sampled at random, so the lifetime and share of a mode that is scattered mostly that way can be far off.", "It would be 22% higher without four-phonon scattering, the same with one isotope of each element, and 5% lower by relaxation times, which treat every collision as resisting the flow. Tunnelling between modes gives 37% of it, or 0.34 W/(m K), which is left out of the shares of the heat above. Our own correction for the longest sound waves, which phono3py's mesh samples poorly, gives 6% of the conductivity. In grains of 100 nm, whose walls scatter every phonon, it is 0.84 W/(m K), or 93% as much. That includes 0.34 W/(m K) of tunnelling, which was calculated again with the walls' scattering added to the modes' widths. Of the heat in those grains, tunnelling aside, half is carried below 49 cm⁻¹ and nine tenths below 113, and the lowest three branches carry 42%. With tunnelling, the conductivity within such a grain is 0.64 W/(m K) along a, 1.19 along b and 0.66 along c. Tunnelling isn't calculated again for the mean values without four-phonon scattering and with one isotope of each element, but is held at 0.34 W/(m K).", "By the fitted force constants, the lowest optical mode at Γ is 29 cm⁻¹, moving the atoms mostly along b, with 64% of its kinetic energy on Se (60% on Se1) and 35% on Bi; and the lowest mode of the waves that double the cell, at the zone-boundary point q = (1, 0, 0), is 19 cm⁻¹, moving the atoms mostly along b, with 41% of its kinetic energy on Bi, 40% on Se (18% on Se2 and 12% on Se3) and 18% on Sn (13% on Sn2). Under 40 cm⁻¹ the fit can be off by tens of cm⁻¹, and can hide a weak instability. A mode can be low because its atoms are heavy, so these shares needn't show which atom is held most loosely.", "At 300 K its phonons are strongly damped. Heat then also shifts their frequencies, which is left out, and can change the value by a third or more.", "A separate calculation of its harmonic spectrum, by frozen waves, found no imaginary mode at its own wavevectors.", "The remaining notes are on the crystal's structure and ground state.", "The ground state's bands, in r²SCAN+rVV10, touch or overlap only slightly, and that functional can close a real gap."]}, "run_times": {"this_property": ["Drawing of randomly displaced supercells: 2 s on 4 vCPUs (Intel Xeon).", "r²SCAN+rVV10 single point, 112 runs: from 18 s (52 atoms, 12 k-points) to 3.3 min (65 atoms, 40 k-points) on 16 vCPUs, summing to 2.4 h.", "phono3py and FourPhonon, phonon Boltzmann transport with three-phonon scattering and randomly sampled four-phonon processes, after a fit of force constants to given forces (13 atoms, 630 three-phonon q-points): 6.0 min on 16 vCPUs (AMD EPYC).", "Together these used 40 vCPU-hours."]}}